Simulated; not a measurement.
{"formula": "C8H4CuN2O4", "space_group": "Pnma", "property": "band gap and magnetic moments under pressure", "method": {"name": "r²SCAN+rVV10, from cells of slightly less and more volume with the shape and atoms relaxed, at 0 K", "program": "dft", "known_error": "In our tests of r²SCAN on nine mostly stiff crystals without moments, the gap's dE/d ln V was on average 1.0 eV from the measured one and its dE/dP 7 meV per GPa, though a soft crystal's error per GPa can be many times that, and those tests say nothing of a magnet's slopes."}, "notes": ["Its molecules, chains or layers are only weakly bound to one another, so the modulus, and any slope per GPa, is rough.", "The remaining notes are on the crystal's structure and ground state.", "Without a U, the gap in r²SCAN+rVV10 of a compound with moments on an open d shell can be several times too narrow.", "r²SCAN+rVV10 can choose the wrong magnetic order, or give one to a crystal that really has none."], "caution": "Some of these results are doubtful; see the notes after them.", "structure": {"cell": {"a": 7.318, "b": 6.687, "c": 15.242}, "sites": [["Cu", "4c", 0.081, 0.25, 0.1753], ["C", "4c", 0.0263, 0.25, 0.5007], ["C", "4c", 0.1485, 0.25, 0.4208], ["C", "4c", 0.3677, 0.25, 0.0598], ["C", "4c", 0.4851, 0.25, 0.1349], ["C", "8d", 0.0373, 0.6468, 0.1096], ["C", "8d", 0.1607, 0.6464, 0.2477], ["O", "4c", 0.049, 0.25, 0.5803], ["O", "4c", 0.1961, 0.25, 0.0543], ["O", "4c", 0.3162, 0.25, 0.4098], ["O", "4c", 0.4387, 0.25, 0.2151], ["N", "8d", 0.0987, 0.5441, 0.1786], ["H", "8d", -0.0178, 0.564, 0.0551], ["H", "8d", 0.2071, 0.5622, 0.3041]], "relaxed_in": "r²SCAN+rVV10", "starting_structure": "a measured one from the Crystallography Open Database"}, "values": {"gap_slope_with_pressure_meV_per_GPa": 28.0, "gap_slope_with_log_volume_eV": -0.87, "least_direct_gap_slope_with_log_volume_eV": -1.14, "log_moment_slope_with_log_volume": 0.07, "hydrostatic_bulk_modulus_GPa": 30.9}, "ground_state": {"method": "r²SCAN+rVV10", "program": "dft", "energy_above_hull_meV_per_atom": 333, "band_gap_eV": 0.97, "magnetic_order": "antiferromagnetic"}, "notes_on_the_results": {"notes": ["With 2% less and more volume (steps of 0.02 in ln V), and the shape and atoms relaxed, in the same magnetic order, the pressure changes by +0.68 and −0.56 GPa, which is a bulk modulus of 30.9 GPa. Each 1% of volume changes a by 0.15%, b by 0.21% and c by 0.64%.", "The r²SCAN+rVV10 gap changes by +18 meV when squeezed and by −17 meV when stretched, so dE/d ln V is −0.87 eV and dE/dP is 28.0 meV per GPa.", "The least direct gap changes by +23 meV when squeezed and by −23 meV when stretched, so its dE/d ln V is −1.14 eV and its dE/dP is 36.8 meV per GPa.", "The integral of the spin density's size, which is 0.06 μB per atom, changes by −0.17% when squeezed and by +0.09% when stretched, so d ln m/d ln V is 0.07.", "A slope of under 1 eV in the volume is within the method's error, so even its sign is unsure."]}, "run_times": {"this_property": ["r²SCAN+rVV10 relaxation in a fixed cell, 7 runs (152 atoms, 45 k-points, spin-polarised): from 2.5 min (1 step) to 14 min (9 steps) on 16 vCPUs (Intel Xeon), summing to 59 min.", "r²SCAN+rVV10 single point with band energies, 3 runs (152 atoms, 45 k-points, spin-polarised): from 3.3 min to 5.3 min (both of those: bands at 20 k-points) on 16 vCPUs (Intel Xeon), summing to 12 min.", "Together these used 19 vCPU-hours."]}}